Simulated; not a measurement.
{"formula": "AgSn2GeSe4", "space_group": "P2/m", "property": "orbital make-up of the electronic states", "method": {"name": "r²SCAN, with Löwdin's projections of the states", "program": "our DFT code", "known_error": "In our tests on 61 crystals, our DFT code and VASP agreed within 0.05 eV on a centre and 1 point on a share nine times in ten, but another choice of orbitals often changes a share by 10 to 60% of itself, and typically moves a centre by 0.1 eV, or by 0.3 for an early metal's d and 0.7 for a metal's p."}, "notes": ["Our DFT code projects the states on free atoms' orbitals, made orthogonal by Löwdin's method, and our own script averages over energy, so counts and shares are approximate.", "A shell's centre is the mean energy of the middle 80% of its filled states, over all its element's atoms, and its marks are the means around their 10% and 90% points. Its count includes its share of the bonds, so a formally empty shell has one too.", "Energies are from the Fermi level, and states are counted down to −12 eV, or −17 for Sn 5s, Sn 5p, Ge 4s, Ge 4p and Se 4p. A shell may have gaps between its marks, so its centre is a mean and needn't be a level. Weight in a distant band can pull a mark far out, and the centre too.", "Densities of states are of both spins, and are converged to about 5%, except beside narrow peaks and in dips. Those at the Fermi level are averaged over about 0.1 eV, so beside a steep edge they take in its tail.", "The rest of the states lies in shells that aren't named, such as most elements' outer s, or in no orbital, as between the atoms. Most metals' empty p shells aren't projected on, so their neighbours' counts and shares take in part of that weight.", "These states are calculated without spin–orbit coupling, which would split Se 4p and Sn 5p."], "structure": {"cell": {"a": 7.01, "b": 4.075, "c": 7.087, "beta": 109.55}, "sites": [["Ag", "1a", 0, 0, 0], ["Sn", "1e", 0.5, 0.5, 0], ["Sn", "1g", 0.5, 0, 0.5], ["Ge", "1f", 0, 0.5, 0.5], ["Se", "2m", 0.2366, 0, 0.7409], ["Se", "2n", 0.2393, 0.5, 0.2508]], "relaxed_in": "r²SCAN", "starting_structure": "a calculated one from the Alexandria database"}, "values": {"filled_shells": {"Ag 4d": {"electrons_per_atom": 9.8, "centre_eV": -4.03, "lower_mark_eV": -4.9, "upper_mark_eV": -2.6}, "Sn 5s": {"electrons_per_atom": 1.8, "centre_eV": -6.27, "lower_mark_eV": -9.6, "upper_mark_eV": -0.9}, "Sn 5p": {"electrons_per_atom": 1.8, "centre_eV": null, "lower_mark_eV": null, "upper_mark_eV": -1.5}, "Ge 4s": {"electrons_per_atom": 1.9, "centre_eV": -7.29, "lower_mark_eV": -10.6, "upper_mark_eV": -1.3}, "Ge 4p": {"electrons_per_atom": 1.9, "centre_eV": null, "lower_mark_eV": null, "upper_mark_eV": -1.2}, "Se 4p": {"electrons_per_atom": 4.5, "centre_eV": -3.34, "lower_mark_eV": -6.6, "upper_mark_eV": -1.1}}, "states_at_the_fermi_level_per_eV_per_atom": 0.29, "mean_states_per_eV_per_atom_in_ranges_from_the_fermi_level": {"−1.5 to 0 eV": 0.4, "−0.3 to 0 eV": 0.29, "0 to 0.3 eV": 0.32, "0 to 1.5 eV": 0.18}, "shares_at_the_fermi_level_percent": {"Se 4p": 53, "Sn 5s": 21, "Sn 5p": 6, "Ge 4p": 5, "Ag 4d": 5, "Ge 4s": 3, "the rest": 6}, "states_at_the_fermi_level_per_eV_per_atom_of_its_element": {"Ag 4d": 0.1, "Sn 5s": 0.24, "Sn 5p": 0.074, "Ge 4s": 0.075, "Ge 4p": 0.12, "Se 4p": 0.31}}, "ground_state": {"method": "r²SCAN", "program": "our DFT code", "energy_above_hull_meV_per_atom": 59, "magnetic_order": "none"}, "notes_on_the_results": {"notes": ["Part of Sn 5p lies far down, among the s bands, which pull its lower mark down to −13.6 eV, and can pull its centre too, which comes out at −4.82 eV, so neither is given as a value.", "Part of Ge 4p lies far down, among the s bands, which pull its lower mark down to −12.8 eV, and can pull its centre too, which comes out at −4.56 eV, so neither is given as a value.", "Within 1.5 eV of the Fermi level the density of states, per eV and atom and averaged over about 0.1 eV, is highest (0.58) at −1.35 eV. Within 1.5 eV of the Fermi level it is lowest (0.004) at +0.65 eV."]}, "run_times": {"this_property": ["Our DFT code, r²SCAN single point with density of states (8 atoms, 324 k-points, 1,600-point k-mesh for the density of states): 38 s on 16 vCPUs (AMD EPYC)."]}}